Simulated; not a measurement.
{"formula": "Mg2PtAl3", "space_group": "P6_3/mmc", "property": "electric field gradients and quadrupole couplings", "method": {"name": "r²SCAN", "program": "dft", "known_error": "These runs use's own PAW data, which differ from the ground state's."}, "notes": ["The gradients are for atoms at rest. Vzz is the tensor's principal value of largest size. A coupling is the size of eQVzz/h, for the isotope's tabulated quadrupole moment Q (Stone, IAEA, INDC(NDS)-0833, 2021).", "Spin–orbit coupling is left out, which can move the gradients at and beside Pt. In our tests it moved some heavy elements' by next to nothing, and Bi's in Bi₂Se₃ by over half.", "We haven't compared a gradient at Pt with measurement, so the known error doesn't cover it."], "caution": "Some of these results are doubtful; see the notes after them.", "values": {"sites": {"Mg": {"Vzz_1e21_V_per_m2": null}, "Pt": {"Vzz_1e21_V_per_m2": -18.7, "asymmetry": 0.0, "Vzz_axis": "along c"}, "Al": {"Vzz_1e21_V_per_m2": 1.44, "asymmetry": 0.19, "isotope": "27Al", "quadrupole_coupling_size_MHz": 5.11, "highest_NQR_line_MHz": 1.52}}}, "structure": {"cell": {"a": 5.271, "c": 8.432}, "sites": [["Mg", "4f", "1/3", "2/3", 0.0626], ["Pt", "2a", 0, 0, 0], ["Al", "6h", 0.8327, 0.6654, 0.25]], "relaxed_in": "r²SCAN", "starting_structure": "a calculated one from the Alexandria database"}, "ground_state": {"method": "r²SCAN", "program": "dft", "energy_above_hull_meV_per_atom": 0, "magnetic_order": "none"}, "notes_on_the_results": {"notes": ["In 10²¹ V/m², Vzz comes out as +0.03 (asymmetry 0.00) at Mg. That isn't given as a value, since it changes much with the k-points.", "By Löwdin's projections in the DFT code, Pt's d orbitals hold 9.13 electrons, and dxy + dx²−y² − (dxz + dyz)/2 − dz² is +0.14, with z along the axis of Vzz. These counts move charge from anions to cations, so they compare only between sites with like neighbours, and to about 0.03 electron. A positive imbalance makes Vzz more positive, but uneven p orbitals, which aren't counted, often outweigh it.", "The gradient at Pt is what is left of large parts that cancel.", "At Al, a coarser mesh of k-points may change the gradient by up to a quarter, or by 0.04 × 10²¹ V/m² where it is small."]}, "run_times": {"this_property": ["r²SCAN single point with electric field gradients (12 atoms, 1,152 k-points): 25 s on 4 vCPUs (Intel Xeon).", "r²SCAN single point with electric field gradients on a coarser k-mesh as a check (12 atoms, 600 k-points): 11 s on 4 vCPUs (Intel Xeon).", "r²SCAN single point (12 atoms, 600 k-points): 18 s on 4 vCPUs (AMD EPYC).", "Together these used 3.6 vCPU-minutes."]}}